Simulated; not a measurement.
{"formula": "KZnBe3F9", "space_group": "P-6c2", "property": "refractive index and optical absorption", "method": {"name": "r²SCAN by independent particles, moved to HSE06's gap, without excitons, local fields, phonons or spin–orbit coupling", "program": "dft", "known_error": "In our tests on 54 crystals with direct gaps over 1.2 eV, it missed the refractive index measured below the gap by 3% on average, while Abbe numbers were about a quarter too high, and absorption near the edge was often only half the measured."}, "notes": ["The onsets rest on HSE06's gap, which is too narrow in such halides, and leave out excitons, which lower a real edge and so take back part of that error. In our tests on five, that gap lay from 1.5 eV under the measured edge of absorption to 0.3 above it.", "The remaining notes are on the crystal's structure and ground state.", "The gap of a halide in r²SCAN is typically 25 to 35% too narrow, by our tests."], "values": {"refractive_index_at_long_wavelengths": 1.35, "electronic_permittivity": 1.81, "refractive_index_at_589_nm": 1.35, "birefringence_at_long_wavelengths": 0.004, "birefringence_at_589_nm": 0.004, "abbe_number": 130, "onset_of_direct_absorption_at_1_per_μm_eV": 9.75, "onset_above_band_gap_eV": 0.96, "onset_of_direct_absorption_at_10_per_μm_eV": 10.48, "direct_absorption_at_589_nm_per_μm": 0, "efficiency_of_an_ideal_solar_cell_0.5_μm_thick_by_direct_absorption_percent": 0.0}, "structure": {"cell": {"a": 6.566, "c": 9.635}, "sites": [["K", "2a", 0, 0, 0], ["Zn", "2c", "1/3", "2/3", 0], ["Be", "6k", 0.4475, 0.0555, 0.25], ["F", "6k", 0.4237, 0.2833, 0.25], ["F", "12l", 0.0822, 0.4094, 0.1182]], "relaxed_in": "r²SCAN", "starting_structure": "a measured one from the Crystallography Open Database"}, "ground_state": {"method": "r²SCAN", "program": "dft", "energy_above_hull_meV_per_atom": 0, "magnetic_order": "none"}, "notes_on_the_results": {"notes": ["Every transition is moved up by 1.79 eV, which makes the least direct gap 8.82 eV, as in HSE06. The band gap in HSE06 is 8.79 eV, and without phonons nothing is absorbed between the two.", "The transition across r²SCAN's least direct gap, at Γ, is forbidden or nearly so: its Kane energy 2|p|²/m is under 0.01 eV. The first transition at that point whose mean Kane energy is 1 eV or more lies 1.35 eV higher.", "Direct absorption that is under 1 per μm, but can still matter in a thick piece, begins at the least direct gap of 8.82 eV.", "Some polarisation reaches 1 per μm at 9.70 eV, and at 10.01 eV all of them do, a spread of 0.31 eV. By axis, it is first reached at 10.01 eV across c and 9.70 eV along c.", "Up to 16 eV, the mean ε₂, smoothed, has peaks of 0.80 at 11.7 eV, 0.79 at 13.4 eV and 1.1 at 15.3 eV."]}, "run_times": {"this_property": ["HSE06 single point with band energies (28 atoms, 18 k-points, bands at 2 k-points): 28 s on 16 vCPUs (AMD EPYC).", "r²SCAN single point with independent-particle optics, 2 runs (28 atoms, 75 k-points): 31 s (1 k-point for the optics, 60 empty bands) and 6.5 min (90 empty bands) on 4 vCPUs (AMD EPYC).", "Together these used 36 vCPU-minutes."]}}